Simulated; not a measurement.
{"reaction": "[Zn(C₁₀H₁₃N₂O₈)]⁻ ⇌ [Zn(C₁₀H₁₂N₂O₈)]²⁻ + H⁺", "what": "Loss of a proton from Zn(II) with 1 × ethylenediaminetetraacetate, at a net charge of −1", "ligand": {"name": "ethylenediaminetetraacetate", "as_a_neutral_molecule": "C₁₀H₁₆N₂O₈", "SMILES_without_its_movable_protons,_and_with_its_donors_numbered": "[O-:3]C(=[O:7])C[N:1](CC([O-:4])=[O:8])CC[N:2](CC([O-:5])=[O:9])CC([O-:6])=[O:10]"}, "about": "An equilibrium in water at 25 °C and infinite dilution, of the sort that decides what wet etches, cleans and polishes dissolve and keep in solution. A complex here has one central atom, and is given in its lowest form found, with whatever number of bound waters that has. Ions and ligands are crossed to fill series, so many of these species would really precipitate, polymerise or react further, or form too slowly to be seen, and none of that is considered.", "series": ["Loss of a proton from M(II) with 1 × ethylenediaminetetraacetate, at a net charge of −1", "Loss of a proton from Zn(II) with 1 × L, at a net charge of −1", "Loss of a proton from Zn(II) with n × ethylenediaminetetraacetate, at a net charge of +3 − 4n", "Loss of a proton from Zn(II) with 1 × ethylenediaminetetraacetate, at a net charge of q"], "method": {"solvent": "There are two models of the water, both inside a continuum. The fuller one gives each solute 12 explicit outer waters, beyond any that are bound to its centre. The other has no outer waters. The continuum has no hydrogen bonds, and hydrates small or highly charged ions too weakly, so without outer waters a reaction that neutralises charge is often too favourable by many powers of ten.", "structures": "The learned potential OrbMol-v2, with a cheap continuum and corrections from DFT, searched the number of bound waters, the donors, the protons' places, the shape and the conformation. The lowest forms were then relaxed in B3LYP-D4 by PySCF, in C-PCM water with SMD's radii, with def2-SVP on H to F, def2-TZVP on heavier atoms (less the main groups' f functions), and diffuse functions on N, chalcogens and halogens. They were ranked by their free energy in ωB97M-V, the main method, less 8 kJ/mol for each bound water, which is our estimate of its gain from outer waters. The lowest was given outer waters, as were any close second and any likely form with one or two more bound waters, which may last only among outer ones. The lowest of those was then taken, by that method and the potential's vibrations, or by DFT's own where those were in doubt. It's used in every method. The model with no outer waters uses the form from which that cluster was begun, which needn't be its own lowest. Except under its clusters, a species is described below as it is with no outer waters.", "outer_waters": "The learned potential searched about 250 arrangements of the outer waters on that form, and B3LYP-D4 relaxed the whole of the likeliest cluster in which the solute keeps its protons and ligands. Its vibrations are from one-sided differences of DFT's forces, less the potential's estimate of their anharmonic error. A solute X has the chemical potential of X(H₂O)₁₂, less that of (H₂O)₁₂ at a twelfth of the liquid's concentration. One minimum so stands for the liquid's many arrangements. Bound waters may come off as it relaxes, which leaves more than 12 outer ones, and those further ones are subtracted at water's own chemical potential. The solute's conformation isn't searched again among the waters, so it may keep an inner hydrogen bond that they would really open. A free ligand, or an ion with only water's ligands, usually has the mean of two or three independent searches. Any CCSD(T) value with outer waters is ωB97M-V's, plus what CCSD(T) changes in the reaction without them, in which each proton is for this counted as H₃O⁺ less H₂O. There is none if a species has another form among the waters.", "free_energies": "All methods share the terms for nuclear motion: a rigid rotor with B3LYP-D4's unscaled harmonic vibrations, from differences of its forces, with Grimme's free-rotor entropy for modes under about 100 cm⁻¹. Small imaginary wavenumbers, which waters' nearly free turns often give, count as real. The terms include the spin's multiplicity and the symmetry number, which for a complex and its clusters is that of its donors on the nearest ideal polyhedron, halved if it's chiral and its ligand isn't. A linear complex has the whole molecule's, if that is larger. Other forms, conformers and orbital degeneracy aren't counted. Solutes are at 1 mol/L, and water is the pure liquid.", "energies": "Final energies are single points by PySCF, in the def2-TZVPD basis with density fitting, in SMD's continuum of water at 25 °C, with SMD18's radii for Br and I and at least 2 Å for each metal. Elements past Kr have def2's scalar-relativistic core potentials, and there is no other relativity, no spin–orbit coupling and no counterpoise correction. The second continuum is C-PCM, with 1.2 times the van der Waals radii (1.32 Å for H, and at least 2.4 Å for metals) and no surface tensions. The values in a vacuum are on the same structures. There most ions with two or more negative charges don't bind their last electrons, which only the basis holds in.", "water": "With outer waters, a water molecule's chemical potential is the step from (H₂O)₁₂ to (H₂O)₁₃, by the means of about 16 searches of each. Without them, it's that of one molecule in the continuum, at 55.34 mol/L.", "protons": "With outer waters, the proton's chemical potential is calculated, as the step from (H₂O)₁₂ to H⁺(H₂O)₁₂. Without them it isn't calculated: its hydration free energy is −1112.5 kJ/mol, which Tissandier and colleagues derived from measurements (as given by Kelly, Cramer and Truhlar, J. Phys. Chem. B 111, 408).", "properties": "Charges, spins and Wiberg's bond orders are of ωB97M-V's orbitals in SMD, in intrinsic atomic orbitals that are built on the free atoms' Hartree–Fock orbitals. The frontier levels are that calculation's too, where the lowest empty one is often a diffuse state, and the dipole is about the centre of mass.", "tests": "Of 464 species that were searched again with twice the starts, 13 came out over 14 kJ/mol lower with outer waters, which is 2.5 powers of ten in a constant, and 13 as much higher. The largest fall was 25 kJ/mol. Of 925 searches of outer waters on ions that had several, 1 ended over 25 kJ/mol above their middle one, or the lower of two. Such a stray is left out, but wouldn't be noticed in a complex with a ligand, which nearly always has only one. In 189 reactions with no outer waters, ωB97M-V/def2-QZVPPD was 2.9 kJ/mol from the main method on average (4.2% of their free energies' mean size). In 189 reactions with no outer waters, ωB97M-V by Psi4 was 0.9 kJ/mol from the main method on average (1.3% of their free energies' mean size).", "runs": "The runs below include those on rival forms, whose warnings needn't apply to the forms that are used."}, "results": [{"model": "with 12 outer waters", "equation": "[Zn(C₁₀H₁₃N₂O₈)]⁻ ⇌ [Zn(C₁₀H₁₂N₂O₈)]²⁻ + H⁺", "known_error": "Against 183 pKa values of complexes and oxoacids that were measured, or follow from measured constants, ωB97M-V's values with 12 outer waters were 1.6 powers of ten off on average (26% of their mean size), with a mean error of −0.3. The other methods' average misses were: PBE0-D3(BJ) 2.2, r²SCAN-D4 2.6, CCSD(T) 2.1 (on 81). Between like-charged cases that differ only in the ion or the ligand, the 1548 changes were off by 55% of their measured mean size, and 90% of the 1221 of a power of ten or more had the right sign. Within one oxidation state, the 563 changes were off by 80% of their measured mean size, and 85% of the 362 of a power of ten or more had the right sign. The check of ωB97M-V, whose marks were 2 powers of ten, 50% and 85%, was missed. For the 29 with this case's charges, the mean error was +0.0, with a standard deviation of 1.6. For the 5 with this ion, the mean error was −0.3, with a standard deviation of 2.0. For the 13 with this ligand, the mean error was −0.3, with a standard deviation of 1.9.", "scatter": "Independent searches of one solute's outer waters scatter by about 6 kJ/mol, which here is a standard deviation of about 1.4 in the value.", "pKa": {"ωB97M-V": 5.8, "PBE0-D3(BJ)": 4.7, "r²SCAN-D4": 4.8}, "agreement": "The 3 methods agree in sign, and span 1.1, or 19% of ωB97M-V's value. They share the structures and the model of the water, whose errors aren't in that spread."}, {"model": "with no outer waters", "equation": "[Zn(C₁₀H₁₃N₂O₈)]⁻ ⇌ [Zn(C₁₀H₁₂N₂O₈)]²⁻ + H⁺", "known_error": "Against 184 pKa values of complexes and oxoacids that were measured, or follow from measured constants, ωB97M-V's values with no outer waters were 3.7 powers of ten off on average (61% of their mean size), with a mean error of −1.6. The other methods' average misses were: PBE0-D3(BJ) 3.7, r²SCAN-D4 3.6, LC-ωPBE-D3(BJ) 3.8, CCSD(T) 4.3 (on 98). Between like-charged cases that differ only in the ion or the ligand, the 1583 changes were off by 91% of their measured mean size, and 87% of the 1256 of a power of ten or more had the right sign. Within one oxidation state, the 564 changes were off by 118% of their measured mean size, and 85% of the 363 of a power of ten or more had the right sign. The check of ωB97M-V, whose marks were 2 powers of ten, 50% and 85%, was missed. For the 29 with this case's charges, the mean error was +2.8, with a standard deviation of 2.9. For the 5 with this ion, the mean error was −0.3, with a standard deviation of 3.6. For the 13 with this ligand, the mean error was +0.3, with a standard deviation of 4.3.", "pKa": {"ωB97M-V": 1.5, "PBE0-D3(BJ)": 4.1, "r²SCAN-D4": 2.7, "LC-ωPBE-D3(BJ)": 4.2}, "agreement": "The 4 methods agree in sign, and span 2.7, or 180% of ωB97M-V's value. They share the structures and the model of the water, whose errors aren't in that spread.", "in_another_continuum": {"ωB97M-V in C-PCM": 2.6}}], "free_energy's_parts_kJ_per_mol": {"ωB97M-V energy in a vacuum": 1559.2, "ωB97M-V SMD solvation": -387.4, "the protons' cited hydration": -1112.5, "B3LYP-D4 nuclear motion, with spin and symmetry": -50.6, "total with no outer waters": 8.6, "ωB97M-V change to the model with outer waters": 24.7, "total with 12 outer waters": 33.3}, "species": [{"species": "[Zn(C₁₀H₁₃N₂O₈)]⁻", "spin": "singlet", "coordination_number": 6, "shape": "distorted octahedral", "opposite_each_other": ["amine N of C₁₀H₁₃N₂O₈ and carboxyl O of C₁₀H₁₃N₂O₈", "amine N of C₁₀H₁₃N₂O₈ and carboxyl O of C₁₀H₁₃N₂O₈", "carboxyl O of C₁₀H₁₃N₂O₈ and carboxyl O of C₁₀H₁₃N₂O₈"], "bonds_to_the_centre": [{"donor": "carboxyl O of C₁₀H₁₃N₂O₈", "B3LYP-D4_lengths_Å": [2.047, 2.047, 2.085, 2.284], "ωB97M-V_bond_orders": [0.14, 0.14, 0.12, 0.07]}, {"donor": "amine N of C₁₀H₁₃N₂O₈", "B3LYP-D4_lengths_Å": [2.203, 2.246], "ωB97M-V_bond_orders": [0.1, 0.09]}], "ωB97M-V_charges_e": {"Zn": 1.53, "C₁₀H₁₃N₂O₈": -2.53}, "the_ligands'_movable_protons_are_on": {"carboxyl O": 1}, "most_positive_proton": {"on": "O", "ωB97M-V_charge_e": 0.439, "B3LYP-D4_bond_length_Å": 0.977}, "ωB97M-V_levels_eV": {"highest filled": -9.147, "lowest empty": 0.78}, "ωB97M-V_dipole_D": 24.43, "ωB97M-V_SMD_solvation_energy_kJ_per_mol": -379.6, "B3LYP-D4_zero_point_energy_kJ_per_mol": 655.2, "symmetry_number": 1.0, "searched": {"relaxations by the learned potential": 396, "constitutions ranked by DFT": 32, "forms that DFT began to relax": 9}, "other_forms": [{"form": "[Zn(C₁₀H₁₃N₂O₈)(H₂O)]⁻", "spin": "singlet", "shape": "octahedral", "donors": {"carboxyl O of C₁₀H₁₃N₂O₈": 3, "amine N of C₁₀H₁₃N₂O₈": 2, "H₂O": 1}, "the_ligands'_movable_protons_are_on": {"carboxyl O": 1}, "free_energy_above_it_with_no_outer_waters_kJ_per_mol": {"ωB97M-V": 15.8, "PBE0-D3(BJ)": 14.3, "r²SCAN-D4": 11.6, "LC-ωPBE-D3(BJ)": 20.2}}], "B3LYP-D4_harmonic_wavenumbers_cm⁻¹": "36 41 44 69 85 98 114 130 152 159 166 180 185 208 222 246 262 298 311 353 366 384 392 420 453 464 490 503 513 544 565 593 615 624 656 685 725 730 734 854 878 904 927 928 929 975 980 984 988 1011 1024 1075 1137 1142 1144 1185 1204 1236 1266 1291 1299 1309 1319 1329 1336 1348 1351 1379 1393 1395 1396 1404 1407 1435 1438 1449 1454 1470 1478 1610 1619 1628 1743 3035 3043 3050 3053 3054 3056 3105 3109 3112 3116 3121 3129 3688", "B3LYP-D4_atoms_Å": "Zn 0.000 0.000 0.000; O -1.428 1.370 1.141; C -1.954 0.831 2.102; O -2.799 1.453 2.905; C -1.704 -0.601 2.515; N -0.868 -1.348 1.572; C 0.365 -1.847 2.195; C 1.444 -0.755 2.315; O 1.401 0.212 1.477; O 2.320 -0.888 3.188; C -1.634 -2.336 0.783; C -2.455 -1.647 -0.308; N -1.589 -0.894 -1.237; C -0.908 -1.760 -2.215; C 0.547 -2.117 -1.883; O 1.143 -1.440 -0.983; O 1.077 -3.033 -2.545; C -2.209 0.281 -1.859; C -1.190 1.395 -2.162; O -0.112 1.419 -1.471; O -1.483 2.236 -3.032; H -1.232 -0.557 3.509; H -2.682 -1.086 2.665; H 0.184 -2.290 3.187; H 0.794 -2.631 1.553; H -0.920 -3.040 0.334; H -2.310 -2.922 1.429; H -3.168 -0.945 0.145; H -3.046 -2.408 -0.846; H -0.870 -1.252 -3.191; H -1.470 -2.695 -2.369; H -2.933 0.718 -1.154; H -2.756 0.030 -2.782; H -2.918 2.381 2.622", "forms_compared_with_outer_waters": {"about": "Each is from its own search, and as DFT left it. Their free energies are by ωB97M-V and the learned potential's vibrations, and are unsure by about 10 kJ/mol. ", "forms": [{"form": "[Zn(C₁₀H₁₃N₂O₈)]⁻", "spin": "singlet", "shape": "octahedral", "donors": {"carboxyl O of C₁₀H₁₃N₂O₈": 4, "amine N of C₁₀H₁₃N₂O₈": 2}, "the_ligands'_movable_protons_are_on": {"carboxyl O": 1}, "free_energy_kJ_per_mol": 0}, {"form": "[Zn(C₁₀H₁₃N₂O₈)(H₂O)]⁻", "spin": "singlet", "shape": "octahedral", "donors": {"carboxyl O of C₁₀H₁₃N₂O₈": 3, "amine N of C₁₀H₁₃N₂O₈": 2, "H₂O": 1}, "the_ligands'_movable_protons_are_on": {"carboxyl O": 1}, "free_energy_kJ_per_mol": 25}]}, "its_clusters_with_outer_waters": [{"hydrogen_bonds_given_to_the_outer_waters": 1, "hydrogen_bonds_taken_from_them": 9, "ωB97M-V_charge_on_them_e": -0.44, "B3LYP-D4_bonds_to_the_centre_Å": {"carboxyl O of C₁₀H₁₃N₂O₈": [2.043, 2.057, 2.086, 2.166], "amine N of C₁₀H₁₃N₂O₈": [2.203, 2.216]}, "ωB97M-V_chemical_potential_less_that_with_no_outer_waters_kJ_per_mol": -46.7}], "the_first_cluster's_B3LYP-D4_atoms_Å": "Zn 0.000 0.000 0.000; O -1.478 1.482 0.555; C -2.181 1.169 1.518; O -3.018 1.994 2.079; C -2.139 -0.210 2.146; N -1.156 -1.110 1.530; C -0.091 -1.506 2.461; C 1.004 -0.438 2.598; O 1.114 0.422 1.660; O 1.765 -0.491 3.585; C -1.768 -2.211 0.753; C -2.335 -1.706 -0.576; N -1.289 -1.086 -1.418; C -0.428 -2.063 -2.108; C 0.995 -2.190 -1.565; O 1.337 -1.500 -0.560; O 1.767 -2.980 -2.167; C -1.758 -0.016 -2.307; C -0.715 1.090 -2.504; O 0.271 1.128 -1.699; O -0.897 1.930 -3.413; H -1.926 -0.071 3.217; H -3.158 -0.627 2.088; H -0.478 -1.757 3.462; H 0.411 -2.402 2.067; H -0.990 -2.964 0.568; H -2.574 -2.701 1.324; H -3.111 -0.952 -0.388; H -2.817 -2.549 -1.100; H -0.335 -1.801 -3.172; H -0.878 -3.068 -2.077; H -2.634 0.472 -1.855; H -2.069 -0.392 -3.295; H -2.951 2.931 1.640; O 3.221 -1.045 -3.909; H 3.602 -0.395 -3.272; H 2.812 -1.728 -3.349; O 4.209 0.353 2.624; H 3.342 0.134 3.046; H 4.181 1.314 2.493; O -2.795 4.290 0.978; H -2.966 5.025 1.588; H -1.849 4.406 0.673; O 3.941 -0.816 0.109; H 2.993 -1.038 -0.029; H 4.009 -0.407 1.004; O 1.858 3.060 1.123; H 2.171 2.943 0.197; H 1.641 2.152 1.423; O 4.317 -3.369 -1.072; H 3.422 -3.277 -1.470; H 4.404 -2.542 -0.555; O 1.192 -4.087 -4.624; H 1.607 -3.479 -5.253; H 1.363 -3.682 -3.740; O -3.306 2.165 -4.731; H -3.719 2.947 -4.336; H -2.451 2.064 -4.247; O -0.270 4.616 0.143; H 0.414 4.037 0.552; H -0.146 4.514 -0.830; O 2.405 2.744 -1.613; H 2.133 3.572 -2.044; H 1.606 2.165 -1.714; O 4.325 0.769 -2.108; H 3.711 1.527 -1.997; H 4.235 0.253 -1.270; O 0.160 4.370 -2.614; H -0.206 3.522 -2.966; H -0.250 5.067 -3.146"}, {"species": "[Zn(C₁₀H₁₂N₂O₈)]²⁻", "spin": "singlet", "coordination_number": 6, "shape": "distorted octahedral", "opposite_each_other": ["amine N of C₁₀H₁₂N₂O₈ and carboxyl O of C₁₀H₁₂N₂O₈", "amine N of C₁₀H₁₂N₂O₈ and carboxyl O of C₁₀H₁₂N₂O₈", "carboxyl O of C₁₀H₁₂N₂O₈ and carboxyl O of C₁₀H₁₂N₂O₈"], "bonds_to_the_centre": [{"donor": "carboxyl O of C₁₀H₁₂N₂O₈", "B3LYP-D4_lengths_Å": [2.083, 2.083, 2.121, 2.122], "ωB97M-V_bond_orders": [0.13, 0.13, 0.11, 0.11]}, {"donor": "amine N of C₁₀H₁₂N₂O₈", "B3LYP-D4_lengths_Å": [2.22, 2.22], "ωB97M-V_bond_orders": [0.09, 0.09]}], "ωB97M-V_charges_e": {"Zn": 1.53, "C₁₀H₁₂N₂O₈": -3.53}, "ωB97M-V_levels_eV": {"highest filled": -8.914, "lowest empty": 0.863}, "ωB97M-V_dipole_D": 18.84, "ωB97M-V_SMD_solvation_energy_kJ_per_mol": -767.0, "B3LYP-D4_zero_point_energy_kJ_per_mol": 622.3, "symmetry_number": 1.0, "searched": {"relaxations by the learned potential": 1188, "constitutions ranked by DFT": 62, "forms that DFT began to relax": 12}, "other_forms": [{"form": "[Zn(C₁₀H₁₂N₂O₈)(H₂O)]²⁻", "spin": "singlet", "shape": "octahedral", "donors": {"carboxyl O of C₁₀H₁₂N₂O₈": 3, "amine N of C₁₀H₁₂N₂O₈": 2, "H₂O": 1}, "free_energy_above_it_with_no_outer_waters_kJ_per_mol": {"ωB97M-V": 17.3, "PBE0-D3(BJ)": 14.4, "r²SCAN-D4": 11.3, "LC-ωPBE-D3(BJ)": 20.5}}], "B3LYP-D4_harmonic_wavenumbers_cm⁻¹": "32 38 45 70 88 99 125 136 159 172 176 183 200 202 225 243 259 296 305 354 364 382 392 422 461 464 505 510 540 553 583 594 625 665 722 724 728 731 854 879 924 927 927 929 976 983 985 986 1012 1024 1076 1141 1143 1145 1204 1235 1266 1292 1295 1310 1330 1332 1337 1349 1352 1381 1398 1400 1406 1408 1409 1436 1439 1449 1450 1468 1476 1599 1603 1608 1620 3024 3032 3043 3044 3050 3051 3105 3105 3106 3111 3112 3121", "B3LYP-D4_atoms_Å": "Zn 0.000 0.000 0.000; O -2.090 2.878 -2.129; C -1.325 1.998 -1.673; O -1.467 1.434 -0.543; C -0.161 1.556 -2.570; N 0.847 0.697 -1.931; C 1.052 -0.563 -2.649; C -0.071 -1.582 -2.378; O -0.724 -1.470 -1.286; O -0.256 -2.484 -3.220; C 2.075 1.423 -1.558; C 1.855 2.283 -0.312; N 1.446 1.459 0.841; C 0.640 2.146 1.852; C -0.338 1.198 2.571; O -0.697 0.136 1.958; O -0.757 1.536 3.697; C 2.557 0.692 1.426; C 2.600 -0.799 1.067; O 3.628 -1.431 1.398; O 1.593 -1.312 0.487; H 0.306 2.459 -2.996; H -0.623 1.020 -3.414; H 1.981 -1.031 -2.293; H 1.151 -0.417 -3.738; H 2.867 0.685 -1.370; H 2.421 2.070 -2.383; H 1.065 3.023 -0.501; H 2.782 2.842 -0.094; H 1.257 2.664 2.604; H 0.017 2.906 1.356; H 3.527 1.138 1.152; H 2.497 0.734 2.525", "forms_compared_with_outer_waters": {"about": "Each is from its own search, and as DFT left it. Their free energies are by ωB97M-V and the learned potential's vibrations, and are unsure by about 10 kJ/mol. ", "forms": [{"form": "[Zn(C₁₀H₁₂N₂O₈)]²⁻", "spin": "singlet", "shape": "octahedral", "donors": {"carboxyl O of C₁₀H₁₂N₂O₈": 4, "amine N of C₁₀H₁₂N₂O₈": 2}, "free_energy_kJ_per_mol": 0}, {"form": "[Zn(C₁₀H₁₂N₂O₈)(H₂O)]²⁻", "spin": "singlet", "shape": "octahedral", "donors": {"carboxyl O of C₁₀H₁₂N₂O₈": 3, "amine N of C₁₀H₁₂N₂O₈": 2, "H₂O": 1}, "free_energy_kJ_per_mol": 10}, {"form": "[Zn(C₁₀H₁₂N₂O₈)(H₂O)]²⁻", "spin": "singlet", "shape": "pentagonal bipyramidal", "donors": {"carboxyl O of C₁₀H₁₂N₂O₈": 4, "amine N of C₁₀H₁₂N₂O₈": 2, "H₂O": 1}, "free_energy_kJ_per_mol": 10}]}, "its_clusters_with_outer_waters": [{"hydrogen_bonds_given_to_the_outer_waters": 0, "hydrogen_bonds_taken_from_them": 10, "ωB97M-V_charge_on_them_e": -0.68, "B3LYP-D4_bonds_to_the_centre_Å": {"carboxyl O of C₁₀H₁₂N₂O₈": [2.079, 2.097, 2.104, 2.111], "amine N of C₁₀H₁₂N₂O₈": [2.22, 2.223]}, "ωB97M-V_chemical_potential_less_that_with_no_outer_waters_kJ_per_mol": -29.0}], "the_first_cluster's_B3LYP-D4_atoms_Å": "Zn 0.000 0.000 0.000; O -2.035 3.278 -1.468; C -1.358 2.238 -1.269; O -1.408 1.561 -0.198; C -0.464 1.750 -2.409; N 0.510 0.708 -2.041; C 0.381 -0.504 -2.854; C -0.743 -1.428 -2.369; O -1.109 -1.333 -1.148; O -1.217 -2.260 -3.169; C 1.886 1.227 -1.913; C 2.039 2.075 -0.651; N 1.708 1.305 0.566; C 1.156 2.103 1.663; C 0.137 1.335 2.510; O -0.307 0.226 2.069; O -0.233 1.870 3.582; C 2.792 0.409 0.996; C 2.622 -1.057 0.594; O 3.625 -1.807 0.730; O 1.496 -1.458 0.182; H 0.039 2.622 -2.856; H -1.154 1.363 -3.174; H 1.306 -1.094 -2.769; H 0.231 -0.281 -3.923; H 2.572 0.370 -1.880; H 2.164 1.838 -2.790; H 1.367 2.942 -0.701; H 3.070 2.466 -0.604; H 1.937 2.504 2.331; H 0.614 2.964 1.247; H 3.767 0.762 0.624; H 2.859 0.409 2.095; O -4.325 2.599 2.309; H -3.802 3.303 1.863; H -4.282 1.848 1.668; O -2.457 -3.406 -0.037; H -2.949 -3.866 -0.733; H -1.974 -2.677 -0.504; O 3.305 -4.439 0.050; H 3.418 -3.487 0.300; H 4.152 -4.853 0.272; O -0.990 4.587 3.128; H -1.560 4.504 2.334; H -0.692 3.674 3.319; O -2.869 1.561 4.418; H -3.392 1.961 3.680; H -1.930 1.693 4.154; O -0.402 -2.448 -5.780; H -0.882 -3.218 -6.119; H -0.686 -2.372 -4.836; O -4.012 -1.818 1.612; H -3.395 -1.591 2.352; H -3.501 -2.435 1.037; O -2.743 4.440 0.916; H -3.146 5.294 0.697; H -2.510 4.025 0.046; O -3.973 0.623 0.423; H -3.033 0.840 0.251; H -3.989 -0.291 0.811; O -2.259 -1.033 3.570; H -1.517 -0.667 3.032; H -2.643 -0.217 3.965; O 6.066 -0.969 1.631; H 5.176 -1.231 1.287; H 6.566 -0.709 0.844; O -4.805 2.461 -1.539; H -3.908 2.847 -1.575; H -4.698 1.734 -0.891"}], "run_times": ["a search by a learned potential (OrbMol-v2, with a cheap continuum), with single points and forces by B3LYP-D4 in C-PCM water in PySCF, 3 runs (42 to 46 atoms): 1,874 to 3,058 s each on 16 vCPUs (AMD EPYC).", "relaxation of the likeliest forms by B3LYP-D4 in C-PCM water, in PySCF, 4 runs (36 to 40 atoms): 246 to 1,715 s each on 16 vCPUs (AMD EPYC).", "a search by a learned potential (OrbMol-v2, with a cheap continuum), with single points by B3LYP-D4 in C-PCM water in PySCF (3 atoms): 18 s on 8 vCPUs (AMD EPYC).", "relaxation of the likeliest forms by B3LYP-D4 in C-PCM water, in PySCF (3 atoms): 17 s on 4 vCPUs (AMD EPYC).", "vibrations by B3LYP-D4 in C-PCM water, in PySCF (3 atoms): 5 s on 4 vCPUs (AMD EPYC).", "def2-TZVPD single points in PySCF, in four functionals in SMD water, and in ωB97M-V also in C-PCM and a vacuum (3 atoms): 11 s on 4 vCPUs (AMD EPYC).", "def2-TZVPD single points in PySCF, in four functionals in SMD water, and in ωB97M-V also in C-PCM and a vacuum, 9 runs (33 to 40 atoms): 964 to 1,864 s each on 16 vCPUs (AMD EPYC, Intel Xeon).", "vibrations by B3LYP-D4 in C-PCM water, in PySCF, 5 runs (33 to 37 atoms): 967 to 1,876 s each on 32 vCPUs (AMD EPYC).", "a search for forms with more bound waters by a learned potential (OrbMol-v2, with a cheap continuum), with single points by B3LYP-D4 in C-PCM water in PySCF, 2 runs (36 to 37 atoms): 105 to 121 s each on 16 vCPUs (AMD EPYC, Intel Xeon).", "a search of outer waters by a learned potential (OrbMol-v2, with a cheap continuum), 5 runs (69 to 73 atoms): 1,224 to 2,588 s each on 32 vCPUs (AMD EPYC, Intel Xeon).", "relaxation with outer waters by B3LYP-D4 in C-PCM water, in PySCF, 5 runs (69 to 73 atoms): 1,299 to 2,722 s each on 32 vCPUs (AMD EPYC, Intel Xeon).", "def2-TZVPD single points in PySCF, in three functionals in SMD water, 5 runs (69 to 73 atoms): 1,194 to 2,532 s each on 60 vCPUs (AMD EPYC, Intel Xeon).", "vibrations with outer waters by B3LYP-D4 in C-PCM water, in PySCF, 10 runs (69 to 70 atoms): 2,884 to 7,701 s each on 32 vCPUs (AMD EPYC, Intel Xeon).", "a search by a learned potential (OrbMol-v2, with a cheap continuum), with single points by B3LYP-D4 in C-PCM water in PySCF (42 atoms): 1,594 s on 16 vCPUs (AMD EPYC)."]}